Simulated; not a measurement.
{"formula": "Sr3Si2B6O16", "space_group": "P-1", "property": "Seebeck coefficient against doping and temperature", "of": {"carriers": "holes"}, "method": {"name": "Boltzmann equation at a constant relaxation time, on r²SCAN's bands with spin–orbit coupling", "program": "The DFT code and BoltzTraP2 26.3.1", "known_error": "In our only tests with gaps over 1 eV in r²SCAN, on three oxides and TiCoSb, whose gaps reach 2.2 eV, it fell short of all 14 measured coefficients, typically by a third."}, "notes": ["BoltzTraP2 interpolated the bands from 144 k-points that symmetry leaves distinct, and misses further points near the edges by about 1 meV.", "Each mass is that of one parabolic band with as many holes and the same conductivity or Seebeck coefficient.", "The values without an axis are for grains of all orientations side by side. In so low a symmetry the axes are the conductivity's principal ones, which are found anew at each doping and temperature.", "While one sign of carrier conducts, the coefficient depends on how the relaxation time changes with energy, and not on its length. The second set of values has scattering in proportion to the density of states, which in doped crystals missed measurements by more, nearly always falling short, and sometimes had the wrong sign.", "Doping only moves the Fermi level in the static crystal's bands, which is crude at 10²¹ per cm³. Phonon drag and polarons are left out, and whether the crystal can be so doped or so heated isn't calculated.", "The remaining notes are on the crystal's structure and ground state.", "The gap in r²SCAN is typically 20 to 30% too narrow, by our tests."], "caution": "Some of these results are doubtful; see the notes after them.", "structure": {"cell": {"a": 4.943, "b": 7.312, "c": 8.329, "alpha": 76.55, "beta": 77.62, "gamma": 89.26}, "sites": [["Sr", "1a", 0, 0, 0], ["Sr", "2i", 0.0981, 0.5931, 0.7495], ["Si", "2i", 0.2894, 0.1855, 0.5538], ["B", "2i", 0.2775, 0.7434, 0.3068], ["B", "2i", 0.4667, 0.0867, 0.246], ["B", "2i", 0.4659, 0.3121, 0.9624], ["O", "2i", 0.0243, 0.3008, 0.6222], ["O", "2i", 0.1903, 0.3229, 0.9865], ["O", "2i", 0.2757, 0.1775, 0.363], ["O", "2i", 0.2866, 0.9794, 0.6822], ["O", "2i", 0.3332, 0.9352, 0.2039], ["O", "2i", 0.3628, 0.6109, 0.1963], ["O", "2i", 0.403, 0.7723, 0.909], ["O", "2i", 0.4226, 0.7069, 0.4483]], "relaxed_in": "r²SCAN", "starting_structure": "a guess, made by putting other elements into another crystal's structure, and relaxing or resizing it with learned potentials"}, "values": {"net_doping_per_cm3": [1e+18, 1e+19, 1e+20, 1e+21], "seebeck_coefficient_microvolt_per_K": {"300 K": [762, 564, 366, 174], "600 K": [811, 613, 414, 214], "900 K": [830, 631, 433, 232]}, "seebeck_coefficient_with_scattering_by_density_of_states_microvolt_per_K": {"300 K": [723, 525, 328, 148], "600 K": [799, 601, 403, 207], "900 K": [828, 630, 431, 233]}, "seebeck_coefficient_by_axis_microvolt_per_K": {"best conducting": {"300 K": [753, 554, 357, 165], "600 K": [802, 604, 405, 205], "900 K": [820, 622, 423, 222]}, "second": {"300 K": [804, 606, 408, 209], "600 K": [833, 635, 436, 234], "900 K": [842, 644, 445, 242]}, "third": {"300 K": [740, 541, 343, 147], "600 K": [801, 603, 405, 208], "900 K": [842, 644, 446, 249]}}, "conductivity_over_relaxation_time_1e18_per_ohm_m_s": {"300 K": [0.0031, 0.031, 0.31, 2.8], "600 K": [0.0021, 0.021, 0.21, 2.0], "900 K": [0.0016, 0.016, 0.16, 1.5]}, "conductivity_over_relaxation_time_by_axis_1e18_per_ohm_m_s": {"best conducting": {"300 K": [0.0059, 0.059, 0.58, 5.0], "600 K": [0.0037, 0.037, 0.37, 3.4], "900 K": [0.0027, 0.027, 0.26, 2.5]}, "second": {"300 K": [0.0021, 0.021, 0.21, 2.1], "600 K": [0.0019, 0.019, 0.19, 1.8], "900 K": [0.0015, 0.015, 0.15, 1.5]}, "third": {"300 K": [0.0014, 0.014, 0.13, 1.1], "600 K": [0.00079, 0.0079, 0.078, 0.71], "900 K": [0.0006, 0.006, 0.06, 0.56]}}, "fermi_level_below_the_valence_band_top_eV": {"300 K": [-0.18, -0.12, -0.06, 0.01], "600 K": [-0.4, -0.28, -0.16, -0.04], "900 K": [-0.64, -0.46, -0.28, -0.1]}, "conductivity_mass_in_electron_masses": {"300 K": [9.0, 9.1, 9.2, 10], "600 K": [13, 13, 13, 14], "900 K": [18, 18, 18, 19]}, "seebeck_mass_in_electron_masses": {"300 K": [8.0, 8.0, 8.0, 7.6], "600 K": [5.8, 5.8, 5.8, 5.4], "900 K": [4.5, 4.5, 4.5, 4.2]}, "highest_power_factor_over_relaxation_time_1e10_W_per_m_K2_s": {"300 K": 8.3, "600 K": 9.0, "900 K": 8.0}, "doping_at_that_power_factor_per_cm3": {"300 K": 9e+20, "600 K": 1e+21, "900 K": 1e+21}, "seebeck_coefficient_at_that_power_factor_microvolt_per_K": {"300 K": 180, "600 K": 214, "900 K": 232}, "gap_of_these_bands_eV": 6.52}, "ground_state": {"method": "r²SCAN", "program": "dft", "energy_above_hull_meV_per_atom": 0, "magnetic_order": "none"}, "notes_on_the_results": {"notes": ["The holes are so heavy that they may hop rather than move in bands, which the calculation assumes.", "The bands have a gap of 6.52 eV, against a gap of 6.52 eV without spin–orbit coupling.", "Within 0.3 eV of their top, the valence bands have maxima at the zone-boundary point k = (0.5, 0, 0) (one valley), at the zone-boundary point k = (0.5, −0.5, 0) (one valley, 0.08 eV lower) and at a point near k = (0.2, 0.03, 0.27) (2 valleys, 0.27 eV lower). Here k is in the reciprocal axes of the conventional cell. Valleys with a barrier of under 15 meV between them count as one.", "The highest power factor is sought among the dopings of 10¹⁷ to 10²¹ per cm³ that give the coefficient the carriers' own sign, and leave the Fermi level within 0.5 eV of the gap. At 600 and 900 K it is still rising at one of those limits."]}, "run_times": {"this_property": ["r²SCAN+SOC single point with band energies, 3 runs (27 atoms, 40 k-points): from 26 s (bands at 20 k-points) to 56 s (bands at 90 k-points) on 16 vCPUs (AMD EPYC), summing to 2.2 min.", "BoltzTraP2, band interpolation and Boltzmann transport (27 atoms, 14 bands, 144 irreducible k-points): 6 s on 4 vCPUs (Intel Xeon).", "BoltzTraP2, band interpolation and search for valleys (27 atoms, 14 bands, 144 irreducible k-points): 3 s on 4 vCPUs (Intel Xeon).", "Together these used 35 vCPU-minutes."]}}